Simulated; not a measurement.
{"formula": "Rb2Zn3F8", "space_group": "C2/m", "property": "orbital make-up of the electronic states", "method": {"name": "r²SCAN, with Löwdin's projections of the states", "program": "our DFT code", "known_error": "In our tests on 61 crystals, our DFT code and VASP agreed within 0.05 eV on a centre and 1 point on a share nine times in ten, but another choice of orbitals often changes a share by 10 to 60% of itself, and typically moves a centre by 0.1 eV, or by 0.3 for an early metal's d and 0.7 for a metal's p."}, "notes": ["Our DFT code projects the states on free atoms' orbitals, made orthogonal by Löwdin's method, and our own script averages over energy, so counts and shares are approximate.", "A shell's centre is the mean energy of the middle 80% of its filled states, over all its element's atoms, and its marks are the means around their 10% and 90% points. Its count includes its share of the bonds, so a formally empty shell has one too.", "What a shell has below the lowest energy that is counted, as in the 2s bands of N, O and F, is left out, so its count can be short.", "In our tests against measurement (in arXiv:1505.05245 and arXiv:2007.11150), r²SCAN put the d states of Zn and Cd 1.6 to 3.2 eV too high.", "Energies are from the valence-band top, and states are counted down to −12 eV, or −17 for Rb 4p and Zn 3d. A shell may have gaps between its marks, so its centre is a mean and needn't be a level. Weight in a distant band can pull a mark far out, and the centre too.", "The shares of the highest filled and the lowest empty state are means over any states that are degenerate with them. Those within 0.3 eV can differ, since a flatter band nearby can outweigh that state.", "These states are calculated without spin–orbit coupling, which would split Rb 4p.", "The remaining notes are on the crystal's structure and ground state.", "The gap of a halide in r²SCAN is typically 25 to 35% too narrow, by our tests."], "caution": "Some of these results are doubtful; see the notes after them.", "structure": {"cell": {"a": 13.019, "b": 6.348, "c": 5.39, "beta": 108.61}, "sites": [["Rb", "4i", 0.2744, 0, 0.8271], ["Zn", "2a", 0, 0, 0], ["Zn", "4h", 0, 0.2591, 0.5], ["F", "4i", 0.0869, 0, 0.399], ["F", "4i", 0.4017, 0, 0.5201], ["F", "8j", 0.0852, 0.2168, 0.8765]], "relaxed_in": "r²SCAN", "starting_structure": "a calculated one from the Alexandria database"}, "values": {"filled_shells": {"Rb 4p": {"electrons_per_atom": 6.0, "centre_eV": -7.75, "lower_mark_eV": -8.0, "upper_mark_eV": -7.3}, "Zn 3d": {"electrons_per_atom": 10.0, "centre_eV": -2.95, "lower_mark_eV": -4.4, "upper_mark_eV": -0.7}, "F 2p": {"electrons_per_atom": 5.8, "centre_eV": -2.39, "lower_mark_eV": -4.4, "upper_mark_eV": -0.6}}, "shares_within_0.3_eV_of_the_valence_band_top_percent": {"F 2p": 61, "Zn 3d": 38, "the rest": 1}, "shares_within_0.3_eV_of_the_conduction_band_bottom_percent": {"F 2p": 5, "the rest": 95}, "shares_of_the_highest_filled_state_percent": {"F 2p": 61, "Zn 3d": 38, "the rest": 1}, "shares_of_the_lowest_empty_state_percent": {"F 2p": 3, "the rest": 96}}, "ground_state": {"method": "r²SCAN", "program": "our DFT code", "energy_above_hull_meV_per_atom": 49, "magnetic_order": "none"}, "notes_on_the_results": {"notes": ["The highest energy at which Rb 4p holds most of the states is −7.60 eV, and the next band begins 2.80 eV above that.", "The rest of the states lies in shells that aren't named, such as most elements' outer s, or in no orbital, as between the atoms. At the conduction-band bottom it is so large that the named shells are a poor description. Most metals' empty p shells aren't projected on, so their neighbours' counts and shares take in part of that weight."]}, "run_times": {"this_property": ["Our DFT code, r²SCAN single point with density of states (13 atoms, 5×5×5 k-mesh, 1,100-point k-mesh for the density of states): 39 s on 16 vCPUs (Intel Xeon)."]}}